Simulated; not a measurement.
{"material": "amorphous Si₆₇H₃₃ at 1.923 g/cm³", "family": "covalent amorphous films", "design": {"base": "Si", "second": "H", "second_percent": 33, "third": null, "third_percent": 0, "fourth": null, "fourth_percent": 0, "packing": 89}, "nominal_atomic_percent": {"H": 33.0, "Si": 67.0}, "method": "One cell of this glass, which learned potentials quenched from the melt and DFT then relaxed. One cell's values scatter about the glass's. Springs hindered gas molecules from forming while it was hot, and where there is Si they also hinder any O from bonding to C or H. The density is an input. So fast a quench leaves far more dangling bonds than a real film has, and the composition may really crystallise or unmix. VASP then calculated the cells in r²SCAN+rVV10 at one k-point, without spin. A cell counts as relaxed if no force is over 0.15 eV/Å. A learned potential proposes how the ions follow a strain or a field, and directions in which it slides are pinned. That can leave one cell's modulus a fifth too high. The moduli are Voigt's averages, an upper bound. Neighbours are counted within 0.4 Å of the sum of their covalent radii but not across four-membered rings, and their means are over the atoms other than hydrogen. The mean bond length averages each kind of bond's median, and leaves out bonds to hydrogen. The formation energy is from the elements' crystals and molecules, whose runs had their own cutoff and k-meshes, with no correction. The electrons' responses are plain r²SCAN's. The spectrum is of independent electrons on a finer mesh, with the empty bands raised by HSE06's shift. The index is at 633 nm, from ε∞ in a finite field, with that spectrum's dispersion. A defect's absorption can pull a cell's index below √ε∞.", "check_against_measurements": {"summary": "Against measurements on deposited films, at their measured densities, this method's mean error, and its root-mean-square error in a change, were: Young's modulus 15% high and 31% (9 cases, and 4 with no value); index 31% high and 76% (10 cases, and 7 with no value); dielectric constant κ 4% low and 23% (13 cases, and 1 with no value). Over amorphous materials of all sorts, they were 1% high and 2% for 50 bond lengths, and 1% high and 13% for 53 coordination numbers. The index did no better than predicting no change. No formation energy or thermal conductivity was compared.", "properties": {"Young's modulus": {"bar": "missed, with an error in a change of 31%, against a bar of 22% and 143% for predicting no change", "least_change_taken_as_resolved": "37%"}, "dielectric constant κ": {"bar": "missed, with an error in a change of 23%, against a bar of 15% and 40% for predicting no change", "least_change_taken_as_resolved": "27%"}, "mean bond length": {"bar": "missed, with an error in a change of 2.7% among films, against a bar of 2% and 22% for predicting no change", "least_change_taken_as_resolved": "4%"}, "mean coordination number": {"bar": "missed, with an error in a change of 13% (15% among films), against a bar of 10% and 69% for predicting no change", "least_change_taken_as_resolved": "17%"}}, "failed": {"refractive index": "an error in a change of 76%, against a bar of 3.5% and 18% for predicting no change"}}, "atoms_in_the_cell": {"H": 42, "Si": 86}, "density_g_per_cm3": 1.923, "youngs_modulus_gpa": 68.643, "mean_coordination": 3.988, "mean_bond_length_angstrom": 2.35, "formation_energy_ev_per_atom": 0.182, "pressure_gpa": 0.165, "bulk_modulus_gpa": 44.38, "shear_modulus_gpa": 27.629, "hse06_gap_between_levels_at_gamma_ev": 0.405, "failures": ["It gave no response to a field. Its gap in r²SCAN is under 0.25 eV, which is too narrow for a finite field."], "structure_from_the_learned_potential": {"cubic_cell_side_angstrom": 12.851, "positions_angstrom": {"H": [[5.928, 8.983, 8.296], [5.388, 10.755, 11.972], [1.487, 10.561, 8.993], [2.958, 5.87, 6.405], [7.576, 10.306, 9.221], [12.152, 3.929, 5.788], [3.585, 2.12, 3.277], [1.12, 1.127, 1.95], [1.838, 11.825, 2.655], [3.1, 12.107, 12.343], [2.596, 7.609, 11.969], [7.143, 9.653, 6.525], [3.522, 9.735, 6.054], [4.537, 7.687, 9.737], [11.279, 2.982, 3.043], [2.416, 10.336, 11.19], [9.891, 1.092, 3.028], [3.151, 11.937, 6.882], [0.403, 10.335, 6.248], [1.387, 5.299, 1.918], [4.997, 12.013, 9.554], [11.043, 6.766, 6.557], [1.204, 2.153, 4.577], [5.641, 11.989, 6.806], [3.76, 12.665, 3.56], [2.218, 8.493, 8.64], [1.987, 3.8, 3.355], [1.49, 4.08, 5.956], [11.821, 5.303, 8.579], [1.26, 9.947, 0.86], [0.429, 4.791, 3.795], [12.026, 11.421, 8.619], [0.63, 7.055, 2.998], [5.179, 8.372, 0.174], [0.691, 7.206, 7.358], [3.87, 3.799, 5.632], [5.94, 2.866, 5.463], [4.145, 1.1, 6.059], [0.056, 3.421, 7.976], [3.348, 8.552, 1.895], [7.148, 7.348, 3.056], [10.975, 0.508, 9.416]], "Si": [[1.171, 0.444, 10.198], [7.759, 7.355, 1.69], [6.363, 5.814, 7.919], [9.483, 7.26, 7.235], [12.165, 0.881, 6.64], [11.46, 9.021, 4.145], [0.661, 6.186, 4.213], [1.74, 5.523, 9.832], [6.605, 0.26, 6.6], [2.557, 6.117, 11.943], [8.615, 1.856, 8.686], [6.141, 7.251, 12.81], [10.326, 12.6, 5.904], [1.354, 11.018, 10.398], [2.872, 1.438, 8.934], [4.69, 6.471, 3.739], [0.838, 5.479, 0.56], [5.78, 10.478, 2.268], [11.429, 8.411, 1.734], [7.186, 0.281, 0.24], [2.991, 3.212, 2.452], [8.72, 12.666, 7.582], [2.841, 9.104, 4.889], [11.448, 6.836, 5.008], [4.572, 12.507, 2.322], [10.768, 2.732, 1.668], [9.466, 5.764, 1.797], [11.814, 3.142, 7.007], [8.628, 3.719, 1.25], [9.783, 10.716, 2.803], [8.283, 7.195, 5.21], [11.756, 11.81, 2.037], [4.969, 0.647, 9.743], [9.369, 1.255, 4.421], [0.213, 1.526, 12.043], [9.429, 2.266, 10.82], [12.13, 10.279, 11.235], [6.386, 1.094, 2.35], [9.265, 9.08, 1.256], [12.011, 3.996, 0.196], [2.747, 6.776, 4.987], [11.076, 6.635, 11.069], [12.634, 10.072, 0.678], [9.711, 5.622, 4.118], [2.819, 4.274, 6.559], [1.125, 0.813, 5.212], [9.382, 0.356, 12.158], [3.613, 0.381, 0.319], [8.87, 5.936, 10.714], [8.139, 3.949, 11.806], [0.701, 12.002, 3.594], [4.299, 8.741, 3.032], [11.468, 6.418, 0.537], [6.547, 10.857, 0.061], [2.919, 0.544, 6.702], [9.905, 11.196, 11.043], [10.288, 10.224, 5.844], [6.612, 3.415, 2.478], [5.91, 7.774, 9.159], [12.32, 5.01, 9.957], [3.066, 3.824, 8.791], [4.724, 5.385, 12.656], [7.27, 0.352, 4.356], [8.091, 9.534, 5.375], [5.388, 3.973, 9.038], [1.091, 7.535, 8.758], [6.315, 1.895, 8.315], [5.809, 3.684, 11.4], [8.672, 5.49, 8.425], [8.947, 10.822, 8.963], [10.412, 9.217, 8.05], [11.287, 0.724, 0.614], [6.291, 5.984, 5.491], [7.44, 7.787, 10.974], [9.567, 3.56, 7.439], [9.096, 3.518, 5.159], [11.646, 3.071, 10.972], [12.239, 0.043, 8.775], [1.883, 1.835, 0.865], [0.659, 10.019, 4.806], [6.844, 3.829, 4.771], [5.4, 1.36, 11.919], [4.719, 4.733, 2.044], [11.93, 8.439, 9.779], [7.618, 11.018, 3.676], [8.411, 9.693, 12.044]]}}, "structure_relaxed_by_dft": {"cubic_cell_side_angstrom": 12.851, "positions_angstrom": {"H": [[5.915, 8.967, 8.302], [5.431, 10.758, 11.945], [1.469, 10.503, 8.939], [2.974, 5.87, 6.441], [7.517, 10.356, 9.318], [12.162, 3.985, 5.822], [3.63, 2.118, 3.253], [1.124, 1.154, 1.963], [1.837, 11.827, 2.633], [3.083, 12.135, 12.304], [2.633, 7.62, 11.948], [7.101, 9.724, 6.552], [3.509, 9.67, 5.988], [4.528, 7.675, 9.775], [11.299, 2.994, 3.065], [2.414, 10.242, 11.141], [9.872, 1.085, 3.037], [3.067, 11.903, 6.875], [0.441, 10.394, 6.263], [1.506, 5.273, 1.885], [5.039, 11.988, 9.556], [11.064, 6.794, 6.577], [1.179, 2.192, 4.573], [5.624, 11.97, 6.814], [3.742, 12.632, 3.551], [2.183, 8.473, 8.618], [2.011, 3.807, 3.396], [1.506, 4.055, 5.956], [11.818, 5.3, 8.579], [1.258, 10.018, 0.841], [0.426, 4.766, 3.706], [12.056, 11.41, 8.559], [0.57, 7.116, 2.958], [5.199, 8.381, 0.162], [0.661, 7.16, 7.319], [3.879, 3.77, 5.648], [5.964, 2.85, 5.485], [4.138, 1.065, 6.058], [0.081, 3.396, 8.018], [3.336, 8.541, 1.813], [7.072, 7.476, 3.06], [11.01, 0.522, 9.382]], "Si": [[1.206, 0.37, 10.203], [7.745, 7.378, 1.727], [6.334, 5.794, 7.931], [9.458, 7.249, 7.268], [12.165, 0.893, 6.624], [11.382, 9.097, 4.164], [0.64, 6.172, 4.125], [1.734, 5.494, 9.833], [6.583, 0.245, 6.62], [2.57, 6.123, 11.93], [8.629, 1.851, 8.702], [6.169, 7.26, 12.815], [10.316, 12.585, 5.921], [1.357, 10.947, 10.356], [2.882, 1.405, 8.943], [4.679, 6.511, 3.738], [0.877, 5.497, 0.56], [5.801, 10.477, 2.254], [11.489, 8.363, 1.764], [7.221, 0.279, 0.277], [3.005, 3.232, 2.467], [8.705, 12.665, 7.593], [2.78, 9.117, 4.804], [11.481, 6.891, 5.005], [4.565, 12.5, 2.313], [10.802, 2.759, 1.678], [9.416, 5.774, 1.828], [11.839, 3.161, 7.025], [8.63, 3.698, 1.282], [9.807, 10.711, 2.781], [8.262, 7.217, 5.258], [11.735, 11.828, 2.008], [4.998, 0.62, 9.747], [9.365, 1.247, 4.436], [0.263, 1.519, 12.0], [9.454, 2.266, 10.837], [12.123, 10.271, 11.23], [6.378, 1.092, 2.368], [9.318, 9.045, 1.257], [11.968, 4.08, 0.186], [2.697, 6.796, 4.891], [11.072, 6.612, 11.098], [12.622, 10.063, 0.673], [9.71, 5.673, 4.139], [2.834, 4.298, 6.564], [1.111, 0.83, 5.171], [9.418, 0.365, 12.198], [3.604, 0.389, 0.31], [8.867, 5.917, 10.727], [8.145, 3.938, 11.829], [0.684, 12.007, 3.561], [4.257, 8.76, 2.976], [11.429, 6.373, 0.556], [6.582, 10.853, 0.048], [2.895, 0.523, 6.69], [9.921, 11.218, 11.058], [10.303, 10.207, 5.932], [6.613, 3.414, 2.486], [5.899, 7.766, 9.181], [12.312, 5.006, 9.966], [3.033, 3.781, 8.799], [4.747, 5.397, 12.641], [7.262, 0.345, 4.381], [8.079, 9.561, 5.428], [5.359, 3.952, 9.033], [1.066, 7.497, 8.723], [6.324, 1.9, 8.323], [5.817, 3.671, 11.404], [8.645, 5.468, 8.441], [8.897, 10.837, 9.015], [10.348, 9.209, 8.113], [11.349, 0.759, 0.605], [6.284, 5.984, 5.507], [7.47, 7.794, 10.964], [9.579, 3.559, 7.45], [9.112, 3.535, 5.156], [11.674, 3.053, 10.976], [12.272, 0.03, 8.75], [1.887, 1.865, 0.878], [0.609, 10.045, 4.81], [6.849, 3.828, 4.788], [5.418, 1.345, 11.93], [4.732, 4.766, 2.044], [11.899, 8.414, 9.784], [7.65, 11.015, 3.672], [8.46, 9.678, 12.059]]}}, "run_times": ["melt and quenches on learned NEPs in LAMMPS, and an anneal on PET-MAD-S 1.6, 6 runs (128 to 132 atoms): 3,082 to 5,612 s each on 4 vCPUs (AMD EPYC, Intel Xeon).", "r²SCAN+rVV10 relaxation in VASP, 6 runs (128 to 132 atoms): 318 to 995 s each on 16 vCPUs (AMD EPYC, Intel Xeon).", "r²SCAN response to a field in VASP, with no result, 2 runs: 39 to 63 s each on 16 vCPUs (Intel Xeon).", "r²SCAN+rVV10 elastic constants in VASP, 6 runs (128 to 132 atoms): 532 to 954 s each on 16 vCPUs (AMD EPYC, Intel Xeon).", "HSE06 levels in VASP, 4 runs (128 to 132 atoms): 64 to 114 s each on 16 vCPUs (AMD EPYC, Intel Xeon).", "r²SCAN optical spectrum in VASP, 4 runs (128 to 132 atoms): 287 to 636 s each on 16 vCPUs (AMD EPYC).", "r²SCAN response to a field in VASP, 2 runs (128 to 132 atoms): 1,440 to 1,576 s each on 16 vCPUs (AMD EPYC).", "r²SCAN+rVV10 force constants in VASP, 2 runs (128 to 132 atoms): 620 to 647 s each on 16 vCPUs (AMD EPYC)."]}